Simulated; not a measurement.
{"formula": "PaH3", "space_group": "Pm-3n", "property": "Bader charges", "method": {"name": "r²SCAN, with Bader's analysis of the density", "program": "our DFT code", "known_error": "In our tests on over 100 crystals, our DFT code's and VASP's mean charges of an element differed by 0.01 e in the median, and by about 0.3 e at most, in perchlorates, where our DFT code's match a calculation with all the electrons."}, "notes": ["Sites are numbered by element in the order of the structure's list, and are given only where an element's atoms differ by 0.05 e or more.", "A Bader charge is not an oxidation state: in a salt it's usually smaller, and in an alloy it also counts how the atoms share the space.", "Our own script averages the atoms' charges, and gives any maximum of the density on a bond between two like atoms of a non-metal or metalloid to those atoms.", "Electrons between the atoms, as in an electride, count as an atom's unless the density has a maximum there.", "The values leave out spin–orbit coupling.", "The remaining notes are on the crystal's structure and ground state.", "Few compounds of Pa have been made, so a missing competing phase is likelier than usual.", "A partly filled 5f shell has several states in r²SCAN, and a calculation can end in one that is up to 0.1 eV per atom above the lowest, with another gap and another ranking of the magnetic orders. In our tests, r²SCAN's volumes for metals with moments on uranium, plutonium or americium ran from 6% too small to 15% too large.", "The ground state's moments on protactinium are the spins alone, without the orbital moments that spin–orbit coupling brings. The real moments on protactinium, and their order, may be quite different, and in many such metals they vanish.", "DFT can miss strong correlation in the 5f bands of protactinium, so the real states at the Fermi level may be quite different.", "r²SCAN can give a metal moments that are too large, or that the real one lacks, and can choose the wrong order."], "caution": "The crystal's structure or ground state is in some doubt; see the notes after the results.", "values": {"mean_charges_e": {"Pa": 1.85, "H": -0.62}, "charges_of_unlike_sites_e": {"Pa1": 1.98, "Pa2": 1.81}, "mean_basin_volumes_Å3": {"Pa": 19.2, "H": 6.2}}, "structure": {"cell": {"a": 6.711}, "sites": [["Pa", "2a", 0, 0, 0], ["Pa", "6c", 0.25, 0, 0.5], ["H", "24k", 0, 0.1544, 0.303]], "relaxed_in": "r²SCAN", "starting_structure": "a calculated one from the Materials Project"}, "ground_state": {"method": "r²SCAN", "program": "our DFT code", "energy_above_hull_meV_per_atom": 0, "magnetic_order": "ferromagnetic"}, "notes_on_the_results": {"notes": ["The remaining notes are on the crystal's structure and ground state.", "Only estimates put some other structures of this formula higher, so one may still be lower. They rest partly on a stored DFT result in our DFT code's r²SCAN, and partly on a structure that a learned potential relaxed, and DFT didn't."]}, "run_times": {"this_property": ["Our DFT code, r²SCAN single point with Bader charges (32 atoms, 500 k-points, spin-polarised): 51 s on 16 vCPUs (AMD EPYC)."]}}